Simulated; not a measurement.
{"material": "amorphous SiO₂/largely crystalline HfO₂ with an oxide layer of 50% La and 50% Lu, at 3.6×10¹⁴ cations/cm²", "family": "thinner and thicker dipole layers between amorphous silica and largely crystalline hafnia", "design": {"dopant": "Lu", "codopant": "La", "share": 50, "cations": 4}, "added_cations_1e14_per_cm2": {"La": 1.81, "Lu": 1.81}, "method": "Learned potentials made this structure. NEP89 quenched the two films, and PET-MAD relaxed them, and then, with every mass set to 25 u, melted the middle of the stack at 5000 K, held it at 3200 K for 4.5 ps, cooled it to 1400 K in 9 ps and then to 100 K, and relaxed it. r²SCAN at 500 eV (PAW, Γ point, dipole correction) then relaxed it for up to 12 steps, towards 0.12 eV/Å. Atoms tagged 0 stayed where the potentials put them, and those tagged 2 moved as one body. The undoped stacks' and crystalline oxides' values were calculated beforehand in the DFT code, with the same PAW files. A threshold shift is the vacuum step of a blank, which is the same stack with a layer of HfO₂, less this stack's. The blank's layer has as many cations as this one. What HSE06 adds to the blank is taken from a blank with eight. No cell was tested for whether bonds still join the silica to the hafnia.", "check_against_measurements": "At this dose the method failed its check. With La, Al and Y, mean shifts from the blank were 0.165 V off, where predicting no shift gives 0.166, though the three came out in the measured order. From the stack with no layer, which wasn't the check's zero, they were 0.05 V off. The measured values were interpolated or scaled from other doses, and the other elements and quantities are unchecked at this one. Measured with La alone, in other stacks: −55 mV for each 10¹⁴/cm² (Suarez-Segovia et al., IEEE Electron Device Letters), and −0.35 V from a cap of unknown dose (Sato et al., VLSI Symposium 2008). No measured shift was compared for Lu.", "limits": "There is no silicon channel, gate metal or fixed charge, and the layer was put at the interface by hand. The potentials have no explicit long-range electrostatics. PET-MAD's energies favour large dipoles more than r²SCAN's do, so it probably exaggerates differences between layers. The slab's free faces can set its gap. The melt's height is fixed by an assumed volume for each oxide, which the added thickness mostly repeats.", "note": "This is one small glass. Its step scatters from glass to glass by 0.6 to 1.2 V, depending on the layer, so only the mean of many is a prediction. A state's shares are as the DFT code divides it among the atoms, and another division would give other shares.", "zero_of_the_shifts": "The blank only adds HfO₂ to HfO₂, which should shift nothing, yet its vacuum step lies 0.21 ± 0.05 V from that of the stack with no layer, for an unknown cause. So the zero of these shifts is unsure by about that much, and those from the blank were mostly more negative than the measured ones.", "threshold_shift_of_all_cells_V": {"mean": -0.319, "standard_error": 0.07, "cells": 128, "mean_from_the_stack_with_no_layer": -0.106}, "r2SCAN": {"vacuum_step_hafnia_less_silica_eV": -1.004, "slab_gap_eV": 3.962, "highest_filled_state_shares": {"O": 0.94, "Si": 0.0, "Hf": 0.04, "Lu": 0.01, "La": 0.01}, "lowest_empty_state_shares": {"O": 0.39, "Si": 0.0, "Hf": 0.61, "Lu": 0.0, "La": 0.0}, "threshold_shift_V": -0.864, "largest_force_left_eV_per_angstrom": 0.077, "dopants": {"La": {"effective_coordination_number": 3.79, "oxygen_bond_angstrom": 2.348, "share_of_its_oxygens_on_Si": 0.29, "share_of_its_oxygens_on_Hf": 0.86}, "Lu": {"effective_coordination_number": 4.74, "oxygen_bond_angstrom": 2.202, "share_of_its_oxygens_on_Si": 0.3, "share_of_its_oxygens_on_Hf": 0.7}}, "Si_O_Si_bridges": 45, "oxygens_on_one_Si": 6, "O_O_bonds": 0}, "structure_from_the_learned_potentials": {"cell_angstrom": [10.5, 10.5, 28.0], "elements": "O O O O Si O O Si Si Si O O Si O O O O Si Si O O O O O Si Si O Si O O O O O Si Si Si O Si Si Si Si O O O O O O Si O O O O O O O O O O Si Si Si O O Si O O Si O O O Si O O O Hf O O Hf O O O Hf O O Hf O Hf Hf O O O O Hf Hf Hf O O O Hf Hf O O O O O O O Hf Hf Hf Hf O O Hf Hf O O O O Hf O O Hf Hf O Hf O Hf O O O Hf O O O O O O Hf O O O O O Lu O O O O O La Lu O La", "tags": "0100101111100111011011101001101010000000011100100110101000010000011011102121121212222122211211122112222222111111122211111211211212121212222212111111111111", "positions_angstrom": [[6.782, 2.084, 7.478], [8.068, 8.412, 10.751], [2.41, 1.189, 8.275], [6.141, 0.869, 5.238], [1.888, 4.897, 12.19], [6.708, 7.78, 6.506], [5.909, 7.444, 11.936], [10.418, 2.0, 10.928], [0.023, 4.952, 9.789], [7.032, 8.665, 11.996], [3.21, 3.942, 12.328], [4.824, 8.987, 5.359], [7.979, 6.825, 6.924], [5.141, 2.104, 11.98], [4.607, 6.16, 9.908], [1.426, 5.003, 10.619], [10.348, 5.186, 8.16], [2.418, 0.473, 9.739], [8.404, 7.102, 9.818], [9.706, 1.882, 7.88], [1.413, 1.407, 10.62], [7.734, 8.663, 13.438], [9.67, 6.238, 10.349], [5.014, 4.557, 7.675], [5.258, 0.739, 11.09], [10.426, 5.354, 6.544], [1.465, 5.712, 6.092], [0.24, 2.812, 13.854], [2.038, 9.43, 9.371], [2.702, 5.34, 8.37], [10.04, 3.444, 10.245], [10.083, 3.88, 5.988], [10.135, 1.95, 12.52], [9.359, 0.531, 8.715], [7.016, 2.098, 5.865], [4.957, 0.007, 5.966], [5.346, 5.989, 5.416], [6.513, 0.741, 8.335], [1.21, 9.049, 7.998], [5.143, 7.518, 6.026], [9.977, 2.309, 6.334], [7.155, 6.091, 10.055], [2.245, 6.4, 12.597], [9.115, 6.026, 15.333], [9.336, 6.486, 6.049], [7.905, 10.429, 8.353], [3.795, 0.319, 10.584], [2.366, 6.455, 7.243], [0.948, 1.643, 5.999], [6.152, 10.102, 11.897], [6.127, 1.157, 9.815], [7.331, 5.355, 7.114], [1.354, 1.951, 14.624], [8.602, 1.874, 5.525], [4.203, 3.593, 9.958], [1.222, 7.476, 7.788], [6.362, 3.542, 5.465], [3.753, 7.246, 6.889], [2.174, 0.802, 6.679], [5.83, 6.129, 10.97], [5.979, 4.816, 6.395], [10.334, 9.829, 8.274], [5.356, 10.391, 7.564], [4.13, 4.898, 8.991], [1.809, 9.721, 6.651], [0.679, 8.149, 13.866], [4.565, 3.578, 11.563], [3.577, 0.885, 5.858], [9.395, 0.912, 10.278], [5.686, 4.751, 11.834], [2.111, 7.434, 13.857], [8.545, 7.534, 8.244], [7.571, 5.685, 20.935], [9.201, 4.334, 18.819], [2.319, 6.804, 21.232], [2.317, 7.126, 18.912], [7.632, 4.432, 16.946], [9.321, 1.552, 21.233], [9.324, 7.069, 19.12], [7.569, 8.211, 20.743], [0.368, 7.367, 17.007], [4.069, 4.22, 22.332], [4.061, 2.963, 20.749], [5.819, 8.176, 22.695], [2.319, 1.555, 21.233], [6.655, 2.97, 14.422], [5.821, 6.802, 21.227], [4.068, 9.469, 22.33], [2.322, 5.37, 22.762], [9.308, 1.795, 19.106], [0.824, 4.831, 17.51], [0.566, 8.21, 20.746], [7.552, 8.356, 18.721], [7.642, 4.538, 14.99], [4.176, 3.132, 18.608], [5.822, 5.368, 22.756], [0.567, 2.961, 20.751], [5.812, 7.074, 19.118], [5.573, 0.632, 17.057], [5.82, 1.553, 21.232], [9.32, 2.925, 22.704], [2.317, 8.177, 22.701], [5.819, 0.117, 22.758], [2.32, 0.119, 22.76], [4.069, 0.438, 20.94], [7.569, 2.96, 20.748], [7.561, 1.574, 17.09], [9.406, 5.878, 17.416], [7.569, 3.042, 18.581], [0.416, 3.187, 18.664], [3.993, 8.666, 18.576], [6.065, 5.848, 15.338], [4.266, 7.3, 17.022], [0.569, 9.466, 22.331], [7.57, 9.465, 22.329], [9.32, 0.115, 22.76], [9.323, 3.13, 14.617], [0.323, 2.092, 17.042], [5.927, 4.299, 18.764], [9.478, 0.587, 17.208], [5.966, 9.59, 18.38], [7.57, 0.436, 20.942], [2.307, 6.152, 17.077], [5.771, 5.83, 17.399], [9.319, 8.174, 22.698], [0.668, 8.666, 18.601], [3.786, 4.817, 17.53], [7.571, 4.219, 22.328], [5.768, 1.782, 19.04], [9.318, 5.368, 22.758], [4.146, 2.071, 16.899], [0.57, 4.217, 22.335], [2.305, 2.344, 18.978], [5.818, 2.928, 22.7], [0.772, 10.064, 17.094], [0.57, 0.434, 20.94], [0.572, 5.683, 20.942], [2.318, 2.927, 22.705], [9.322, 6.802, 21.229], [4.061, 8.213, 20.746], [7.562, 7.122, 17.188], [4.069, 5.687, 20.941], [3.864, 9.961, 16.913], [9.175, 9.58, 18.537], [2.165, 1.058, 16.406], [0.78, 4.196, 13.135], [2.352, 6.482, 15.17], [6.063, 10.397, 15.288], [3.35, 8.472, 13.806], [9.001, 10.186, 15.503], [7.696, 1.093, 14.089], [9.46, 8.14, 14.884], [2.356, 9.635, 19.097], [5.174, 8.221, 14.914]]}, "structure_after_r2SCAN": {"cell_angstrom": [10.5, 10.5, 28.0], "elements": "O O O O Si O O Si Si Si O O Si O O O O Si Si O O O O O Si Si O Si O O O O O Si Si Si O Si Si Si Si O O O O O O Si O O O O O O O O O O Si Si Si O O Si O O Si O O O Si O O O Hf O O Hf O O O Hf O O Hf O Hf Hf O O O O Hf Hf Hf O O O Hf Hf O O O O O O O Hf Hf Hf Hf O O Hf Hf O O O O Hf O O Hf Hf O Hf O Hf O O O Hf O O O O O O Hf O O O O O Lu O O O O O La Lu O La", "tags": "0100101111100111011011101001101010000000011100100110101000010000011011102121121212222122211211122112222222111111122211111211211212121212222212111111111111", "positions_angstrom": [[6.782, 2.084, 7.478], [8.044, 8.484, 10.718], [2.41, 1.189, 8.275], [6.141, 0.869, 5.238], [1.854, 5.078, 12.125], [6.708, 7.78, 6.506], [5.867, 7.537, 11.854], [10.361, 2.067, 10.894], [0.002, 4.992, 9.778], [6.978, 8.762, 11.936], [3.181, 4.132, 12.352], [4.824, 8.987, 5.359], [7.979, 6.825, 6.924], [5.11, 2.188, 11.98], [4.61, 6.197, 9.851], [1.428, 5.024, 10.549], [10.348, 5.186, 8.16], [2.363, 0.497, 9.746], [8.402, 7.15, 9.825], [9.706, 1.882, 7.88], [1.345, 1.446, 10.593], [7.622, 8.81, 13.386], [9.672, 6.29, 10.349], [5.014, 4.557, 7.675], [5.196, 0.831, 11.059], [10.426, 5.354, 6.544], [1.465, 5.712, 6.092], [0.066, 3.122, 13.752], [2.025, 9.444, 9.375], [2.702, 5.34, 8.37], [9.982, 3.496, 10.196], [10.083, 3.88, 5.988], [10.036, 2.14, 12.47], [9.359, 0.531, 8.715], [7.016, 2.098, 5.865], [4.957, 0.007, 5.966], [5.346, 5.989, 5.416], [6.513, 0.741, 8.335], [1.21, 9.049, 7.998], [5.143, 7.518, 6.026], [9.977, 2.309, 6.334], [7.157, 6.139, 10.051], [2.158, 6.618, 12.413], [8.929, 6.472, 15.131], [9.336, 6.486, 6.049], [7.905, 10.429, 8.353], [3.735, 0.405, 10.592], [2.366, 6.455, 7.243], [0.948, 1.643, 5.999], [6.078, 10.178, 11.835], [6.087, 1.218, 9.789], [7.331, 5.355, 7.114], [1.196, 2.306, 14.534], [8.602, 1.874, 5.525], [4.172, 3.631, 9.996], [1.222, 7.476, 7.788], [6.362, 3.542, 5.465], [3.753, 7.246, 6.889], [2.174, 0.802, 6.679], [5.812, 6.199, 10.929], [5.979, 4.816, 6.395], [10.334, 9.829, 8.274], [5.356, 10.391, 7.564], [4.13, 4.898, 8.991], [1.809, 9.721, 6.651], [0.5, 8.469, 13.49], [4.525, 3.684, 11.604], [3.577, 0.885, 5.858], [9.353, 0.945, 10.272], [5.677, 4.838, 11.815], [1.957, 7.801, 13.533], [8.545, 7.534, 8.244], [7.336, 6.274, 20.701], [8.966, 4.876, 18.602], [2.084, 7.393, 20.998], [2.077, 7.692, 18.666], [7.413, 4.936, 16.724], [9.086, 2.141, 20.999], [9.111, 7.63, 18.885], [7.333, 8.8, 20.509], [0.124, 7.897, 16.741], [3.834, 4.809, 22.098], [3.826, 3.552, 20.515], [5.584, 8.765, 22.461], [2.083, 2.144, 20.999], [6.442, 3.463, 14.26], [5.586, 7.391, 20.993], [3.833, 10.058, 22.096], [2.086, 5.959, 22.528], [9.067, 2.347, 18.877], [0.608, 5.374, 17.317], [0.331, 8.799, 20.512], [7.326, 8.896, 18.484], [7.392, 5.065, 14.775], [3.96, 3.674, 18.378], [5.587, 5.957, 22.521], [0.332, 3.55, 20.517], [5.578, 7.634, 18.889], [5.383, 1.161, 16.806], [5.585, 2.142, 20.998], [9.085, 3.514, 22.469], [2.082, 8.766, 22.467], [5.584, 0.706, 22.524], [2.085, 0.708, 22.525], [3.834, 1.027, 20.706], [7.334, 3.55, 20.514], [7.332, 2.083, 16.858], [9.169, 6.386, 17.2], [7.341, 3.57, 18.348], [0.178, 3.726, 18.434], [3.77, 9.213, 18.341], [5.828, 6.344, 15.135], [4.039, 7.827, 16.806], [0.334, 10.055, 22.096], [7.335, 10.054, 22.094], [9.085, 0.704, 22.526], [9.12, 3.506, 14.416], [0.079, 2.614, 16.841], [5.702, 4.845, 18.535], [9.239, 1.112, 16.945], [5.75, 10.136, 18.14], [7.335, 1.025, 20.707], [2.086, 6.682, 16.852], [5.538, 6.365, 17.185], [9.083, 8.763, 22.464], [0.418, 9.198, 18.357], [3.546, 5.353, 17.322], [7.336, 4.808, 22.094], [5.551, 2.336, 18.817], [9.083, 5.957, 22.523], [3.971, 2.604, 16.685], [0.335, 4.806, 22.1], [2.079, 2.856, 18.722], [5.583, 3.517, 22.466], [0.509, 10.554, 16.841], [0.335, 1.023, 20.706], [0.336, 6.272, 20.707], [2.083, 3.516, 22.471], [9.086, 7.391, 20.994], [3.826, 8.802, 20.512], [7.339, 7.636, 16.969], [3.833, 6.276, 20.706], [3.67, 10.468, 16.651], [8.927, 10.131, 18.293], [1.98, 1.552, 16.362], [0.677, 4.469, 13.037], [2.196, 7.004, 14.947], [5.852, 10.903, 15.044], [3.178, 8.852, 13.39], [8.796, 10.696, 15.239], [7.487, 1.596, 13.842], [9.4, 8.597, 14.736], [2.121, 10.198, 18.802], [4.905, 8.744, 14.698]]}, "run_times": ["melt and quench of 2 cells with the learned potential PET-MAD, 64 runs (154 atoms): 2,233 to 4,545 s each on 4 vCPUs (AMD EPYC, Intel Xeon).", "r²SCAN relaxation, 128 runs (154 atoms): 103 to 852 s each on 16 vCPUs (AMD EPYC, Intel Xeon).", "HSE06 single point, 4 runs (154 atoms): 422 to 694 s each on 16 vCPUs (AMD EPYC)."]}